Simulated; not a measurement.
{"formula": "SrAgAs", "space_group": "P6_3/mmc", "property": "band gap under pressure", "method": {"name": "r²SCAN, from cells of slightly less and more volume with the shape and atoms relaxed, at 0 K", "program": "dft", "known_error": "In our tests of r²SCAN on nine mostly stiff crystals without moments, the gap's dE/d ln V was on average 1.0 eV from the measured one and its dE/dP 7 meV per GPa, though a soft crystal's error per GPa can be many times that."}, "caution": "The crystal's structure or ground state is in some doubt; see the notes after the results.", "structure": {"cell": {"a": 4.537, "c": 8.381}, "sites": [["Sr", "2a", 0, 0, 0], ["Ag", "2c", "1/3", "2/3", 0.25], ["As", "2d", "1/3", "2/3", 0.75]], "relaxed_in": "r²SCAN", "starting_structure": "a measured one from the Crystallography Open Database"}, "values": {"gap_slope_with_pressure_meV_per_GPa": 63.7, "gap_slope_with_log_volume_eV": -3.3, "least_direct_gap_slope_with_log_volume_eV": -3.3, "hydrostatic_bulk_modulus_GPa": 51.8}, "ground_state": {"method": "r²SCAN", "program": "dft", "energy_above_hull_meV_per_atom": 0, "band_gap_eV": 0.1, "magnetic_order": "none"}, "notes_on_the_results": {"notes": ["With 1% less and more volume (steps of 0.01 in ln V), and the shape and atoms relaxed, the pressure changes by +0.53 and −0.51 GPa, which is a bulk modulus of 51.8 GPa. Each 1% of volume changes a by 0.22% and c by 0.57%.", "The r²SCAN gap changes by +33 meV when squeezed and by −33 meV when stretched, so dE/d ln V is −3.30 eV and dE/dP is 63.7 meV per GPa.", "The gap stays direct, so the least direct gap has nearly the same slope.", "The remaining notes are on the crystal's structure and ground state.", "Learned potentials relaxed some other structures of this formula and put them higher, and DFT didn't calculate them, so one may still be lower.", "In r²SCAN, a gap as narrow as this crystal's is often half the real one, or less."]}, "run_times": {"this_property": ["r²SCAN relaxation in a fixed cell, 5 runs (6 atoms, 320 k-points, 1 step): 7 to 9 s each on 4 vCPUs (AMD EPYC), summing to 41 s.", "r²SCAN single point with band energies, 2 runs (6 atoms): 7 s (196 k-points, bands at 90 k-points) and 11 s (320 k-points, bands at 147 k-points) on 4 vCPUs (AMD EPYC).", "Together these used 3.9 vCPU-minutes."]}}